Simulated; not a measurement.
{"formula": "RbK2H3", "space_group": "Immm", "property": "band gap", "method": {"name": "HSE06, without phonons or spin–orbit coupling, but for the values that name the coupling", "program": "dft", "known_error": "In our tests on crystals other than halides to which it gave 4 to 6 eV, HSE06 missed 14 measured band gaps by 0.4 eV on average, nearly always too narrow, and 28 edges of absorption by as much, either way."}, "notes": ["Coordinates of k are in the reciprocal axes of the conventional cell."], "values": {"band_gap_eV": 4.23, "gap_type": "direct", "valence_top_at": "zone-boundary point k = (0.5, 0.5, 0)", "conduction_bottom_at": "zone-boundary point k = (0.5, 0.5, 0)", "least_direct_gap_eV": 4.23, "band_gap_with_spin_orbit_eV": 4.23}, "structure": {"cell": {"a": 4.074, "b": 5.795, "c": 12.265}, "sites": [["Rb", "2a", 0, 0, 0], ["K", "4i", 0, 0, 0.3324], ["H", "2d", 0.5, 0, 0.5], ["H", "4j", 0.5, 0, 0.1754]], "relaxed_in": "r²SCAN", "starting_structure": "a calculated one from the Alexandria database"}, "ground_state": {"method": "r²SCAN", "program": "dft", "energy_above_hull_meV_per_atom": 5, "band_gap_eV": 3.63, "magnetic_order": "none"}, "notes_on_the_results": {"notes": ["The valence bands are as high at the zone-boundary point k = (0, 0.5, 0.5), to within 0.01 eV.", "Spin–orbit coupling doesn't change the gap in r²SCAN on this structure, and so is taken not to change HSE06's."]}, "run_times": {"this_property": ["HSE06 single point with band energies (6 atoms, 48 k-points, bands at 3 k-points): 5 s on 16 vCPUs (AMD EPYC).", "r²SCAN+SOC single point with band energies (6 atoms, 64 k-points, with a search for the band edges over many further k-points): 4 s on 16 vCPUs (AMD EPYC).", "Together these used 2.4 vCPU-minutes.", "Of these, the runs added for a study of the band edges with spin–orbit coupling (methods run: r²SCAN+SOC) used 64 vCPU-seconds.", "A calculation may also rest on runs that weren't added for it."]}}